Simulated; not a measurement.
{"property": "capture of carriers at a defect's level", "host": "wurtzite AlN", "formula": "AlN", "space_group": "P6_3mc", "defect": "Hf on a site of Al next to Hf on a site of Al", "symbol": "Hf_Al–Hf_Al", "level": "(+1/0)", "series": ["Capture at the levels of Hf_Al–Hf_Al in wurtzite AlN", "Capture at the (+1/0) level of Hf_Al in wurtzite AlN, alone and with a neighbouring defect"], "method": "Every value is calculated by DFT, and not measured, in our plane-wave PAW DFT code. Each is under its method's name: the screened hybrid HSE06; DD-r²SCAN, which is r²SCAN with a share of 1/ε∞ = 0.236 of unscreened exact exchange; the middle-range hybrid HISS; or plain r²SCAN, whose gap is too narrow. The cell has 160 sites, on r²SCAN's lattice, with one mean-value k-point and smooth cutoffs centred on 480 eV (HSE06 and HISS) and 510 eV (DD-r²SCAN and r²SCAN). Each charge's start came from a search of many sites, shapes and spins in r²SCAN and HSE06, on an earlier build. HSE06 relaxed those starts. To find two states that a downhill path joins, one charge's structure is then given the other charge and relaxed. Each method relaxed both states at those spins, and followed each along the line through the minima, with closed shells kept unpolarised. Lower electronic states were searched for at both minima's structures, and not at the other points. The points take a looser SCF tolerance than the default, which moved a test's energy by under 0.2 meV. Where the carrier leaves its orbital on the defect, the difference of the two curves is extended as a straight line. Levels have Kumagai and Oba's correction (Phys. Rev. B 89, 195205), and count from that method's own band edges. The ions beyond the cell are added, as a second vibration that a point charge displaces, to the relaxation energies, Huang–Rhys factors, light, barriers and cross-sections. Cross-sections follow Alkauskas, Yan and Van de Walle (Phys. Rev. B 90, 075202), on each method's anharmonic curves. All take HSE06's electron–phonon coupling with the bands within 26 meV of the edge, uncorrected for the cell's charge, and a point charge's Sommerfeld factor at HSE06's harmonic mean mass. That analysis is by our own code. There is no spin–orbit coupling, dispersion term, vibrational entropy or narrowing of the gap by vibrations.", "lab_check": {"result": "This kind missed most of the marks that were set before it was compared with measurements. Only its levels passed. The figures are HSE06's, mostly for Si, Ge and GaN, and no gate oxide or silicon nitride was checked.", "levels": "Passed in HSE06 and DD-r²SCAN, and missed in the other two. 55 of 57 were found, and missed by 0.13 eV on average (10% of the gap), and by up to 0.67. DD-r²SCAN's missed by 0.13, HISS's by 0.18 and r²SCAN's by 0.28. Differences within a host missed by 0.14 eV, which is 90% of their mean size, though those over 0.2 eV had the right sign in 93% of pairs. The only three in oxides (Ga₂O₃ and ZnO) were all about 0.4 eV too shallow (34 to 71% of their depth). HSE06's gaps of GaN and AlN are 8% too narrow, and the other hybrids' 5 to 16% too wide. Oxides' gaps may be further off.", "relaxation_energies": "Missed. 20 were too large by 0.17 eV on average (53% of the measured mean), as an offset and not a factor, and the other hybrids' were larger still. In GaN about 0.07 eV of that comes from how the measured ones are defined. Changes within a host were good to 28%, and those over 0.1 eV had the right sign in 96% of pairs. Ten phonon energies were 37% too low, largely as they leave out the ions beyond the cell.", "light": "Missed. All 16 energies were too low, by 0.45 eV on average (17%; DD-r²SCAN's missed by 12% and HISS's by 11%) and by up to 1.3 in ZnO, though changes over 0.2 eV within a host all had the right sign. Ten widths in GaN were within 11% on average, but their order was unreliable.", "cross_sections": "Missed badly. 30 of 44 got a value. The 16 that release under three times their relaxation energy were off by a median factor of 10, and by up to 10⁵. The other 14 were off by a median factor of about 6,000, and by up to 10¹⁰ or more, nearly all too low, as were all 7 at attractive centres.", "barriers": "Missed. The cross-sections' own had a value for only 11, which missed by 0.02 eV on average, or as much as their size. Of the 16 classical barriers on the curves, 8 were under 0.1 eV, and the rest were 0.12 to 2.3 eV. So a high barrier or a small cross-section here doesn't show that the real capture is slow."}, "known_error": "A random sample, of 69 levels of 25 defects, was repeated in HSE06 in a cell about twice as large, at one k-point. In gaps over 2 eV the levels moved by 0.3% of the gap on average, the relaxation energies by 1.5% of their mean and the barriers by 5% of theirs. In narrower gaps those were 1.3%, 7% and 27%, the last mostly in a few cases. Cross-sections typically moved under twofold, but at worst by over 10⁵ (in Ge). By the later, fuller set of those repeats, about one in nine distances between the minima, and one in seven Huang–Rhys factors, moved by 10% or more. Searching 26 crossings in all coordinates changed their barriers by about 20% of their mean, and lowered 5 by over 0.1 eV. In a small cell, VASP's HSE06 repeated 172 sums of the two relaxation energies to 0.3% of their mean in the wider gaps, and to 0.5% in the narrower. In one more it ended in another electronic state, and was 55% higher. A barrier that rests on an extended curve is rough. Searching 61 defects again, with three times the random moves, found a lower state at 7 of their 183 stable charges (4%).", "definitions": "Q is the mass-weighted distance along the straight line from the higher charge's minimum (x = 0) to the lower's (x = 1). A charge's relaxation energy is its energy at the other's structure above its own minimum. Its phonon energy is from the cell's curvature along Q about that minimum, and its Huang–Rhys factor counts the phonons in its relaxation. A barrier on the curves is the least classical energy at which the two states meet, with the carrier at its band's edge. Tunnelling or a crossing off the line can make a real activation energy far lower, and a repulsive centre's field adds to it. Marcus's is (released − λ)²/4λ, for the mean relaxation energy λ, where the two are within twofold. A capture is inverted if it releases more than the final charge's relaxation energy. Light's energies are vertical ones, between the level and that band's edge. They're given where they lie in the gap and both charges keep the carrier on the defect, and don't show that it glows. A width is at half height, for a Gaussian. It takes one vibration along the line for all those in the cell, and so is narrower than they would give wherever soft and stiff ones both take part. A cross-section is for direct capture by many phonons alone, into one final structure, and is the coefficient over √(3kT/m), with the density-of-states mass. It leaves out capture through excited or hydrogen-like states, other vibrations, Auger capture and light, so a real one can be far larger. The carrier is taken to be in its band, though many oxides trap holes by themselves. A host's atom between the sites, with an empty site beside it, has sometimes just swung aside by about 1 Å, with its bonds whole. A small v is a vacancy.", "notes_with_values_in_HSE06_unless_they_name_another_method": ["Some of these results are doubtful; see the notes after them."], "band_gap_eV": {"HSE06": 5.59, "DD-r²SCAN": 6.65, "HISS": 6.62, "r²SCAN": 4.91}, "level_above_valence_band_eV": {"HSE06": 4.4, "DD-r²SCAN": 4.95, "HISS": 4.96, "r²SCAN": 3.84}, "distance_between_the_minima_u½Å": {"HSE06": 2.48, "DD-r²SCAN": 2.48, "HISS": 2.5, "r²SCAN": 2.41}, "longest_move_of_an_atom_Å": {"HSE06": 0.14, "DD-r²SCAN": 0.14, "HISS": 0.14, "r²SCAN": 0.14}, "part_of_each_relaxation_energy_from_ions_beyond_the_cell_eV": 0.2, "states": [{"charge": 1, "net_spin_μB": 1, "structure_in_HSE06": "One Hf lies on a 4-fold site of Al, with 4 N at 2.03 to 2.08 Å. One Hf lies on a 4-fold site of Al, with 4 N at 2.03 to 2.08 Å. Those two atoms are 3.05 Å apart.", "relaxation_energy_eV": {"HSE06": 0.81, "DD-r²SCAN": 0.87, "HISS": 0.88, "r²SCAN": 0.8}, "phonon_energy_meV": {"HSE06": 28, "DD-r²SCAN": 30, "HISS": 30, "r²SCAN": 29}, "Huang_Rhys_factor": {"HSE06": 23.0, "DD-r²SCAN": 24.0, "HISS": 25.0, "r²SCAN": 22.0}}, {"charge": 0, "net_spin_μB": 2, "structure_in_HSE06": "One Hf lies on a 4-fold site of Al, with 5 N at 2.05 to 2.90 Å. One Hf lies on a 4-fold site of Al, with 5 N at 2.05 to 2.91 Å. Those two atoms are 2.89 Å apart.", "relaxation_energy_eV": {"HSE06": 0.77, "DD-r²SCAN": 0.84, "HISS": 0.84, "r²SCAN": 0.76}, "phonon_energy_meV": {"HSE06": 30, "DD-r²SCAN": 31, "HISS": 31, "r²SCAN": 30}, "Huang_Rhys_factor": {"HSE06": 21.0, "DD-r²SCAN": 22.0, "HISS": 23.0, "r²SCAN": 20.0}}], "electron_capture": {"reaction": "Hf_Al–Hf_Al(+1) + e⁻ → Hf_Al–Hf_Al(0)", "centre": "attractive", "energy_released_eV": {"HSE06": 1.19, "DD-r²SCAN": 1.7, "HISS": 1.66, "r²SCAN": 1.07}, "barrier_rests_on_an_extended_curve_in": "DD-r²SCAN and HISS", "barrier_on_the_curves_eV": {"HSE06": 0.07, "r²SCAN": 0.04}, "Marcus's_barrier_eV": {"HSE06": 0.05, "DD-r²SCAN": 0.21, "HISS": 0.19, "r²SCAN": 0.03}, "emitted_light_eV": {"HSE06": 0.42, "DD-r²SCAN": 0.87, "HISS": 0.82, "r²SCAN": 0.31}, "its_width_at_0_K_eV": {"DD-r²SCAN": 0.46, "HISS": 0.46}, "absorbed_light_that_frees_the_carrier_eV": {"HSE06": 2.0, "DD-r²SCAN": 2.57, "HISS": 2.53, "r²SCAN": 1.87}, "doubts_on_the_cross_section": "With the coupling at Hf_Al–Hf_Al(+1) instead, HSE06 gives 4.4e-17 cm². An attractive centre often captures much faster through its hydrogen-like states.", "direct_multiphonon_cross_section_at_300_K_cm²": {"HSE06": 2e-15, "DD-r²SCAN": 3.5e-17, "HISS": 6.3e-17, "r²SCAN": 3.5e-15}, "its_range_among_the_hybrids_in_decades": 1.8, "in_HSE06": {"coupling_eV_per_u½Å": 0.0095, "coupling_taken_at": "Hf_Al–Hf_Al(0)", "Sommerfeld_factor_at_300_K": 11.0, "coefficient_at_300_K_cm³_per_s": 4.2e-08, "cross_section_cm²": {"150 K": 2.9e-15, "450 K": 1.7e-15}, "its_activation_energy_near_300_K_eV": -0.01}}, "hole_capture": {"reaction": "Hf_Al–Hf_Al(0) + h⁺ → Hf_Al–Hf_Al(+1)", "centre": "neutral", "energy_released_eV": {"HSE06": 4.4, "DD-r²SCAN": 4.95, "HISS": 4.96, "r²SCAN": 3.84}, "barrier_rests_on_an_extended_curve_in": "HSE06, DD-r²SCAN, HISS and r²SCAN", "barrier_on_the_curves_eV": {"HSE06": "over 2.5", "DD-r²SCAN": "over 2.5", "HISS": "over 2.5", "r²SCAN": "over 2.5"}, "Marcus's_barrier_eV": {"HSE06": "over 2.5", "DD-r²SCAN": "over 2.5", "HISS": "over 2.5", "r²SCAN": "over 2.5"}, "emitted_light_eV": {"HSE06": 3.6, "DD-r²SCAN": 4.08, "HISS": 4.08, "r²SCAN": 3.04}, "its_width_at_0_K_eV": {"HSE06": 0.47, "DD-r²SCAN": 0.49, "HISS": 0.49, "r²SCAN": 0.47}, "absorbed_light_that_frees_the_carrier_eV": {"HSE06": 5.18, "DD-r²SCAN": 5.78, "HISS": 5.8, "r²SCAN": 4.6}, "doubts_on_the_cross_section": "In HSE06 the capture releases over three times its relaxation energy, where one vibration gives far too little, and other routes usually take over.", "direct_multiphonon_cross_section_at_300_K_cm²": {"HSE06": "under 1e-24", "DD-r²SCAN": "under 1e-24", "HISS": "under 1e-24", "r²SCAN": "under 1e-24"}, "in_HSE06": {"coupling_eV_per_u½Å": 0.011, "coupling_taken_at": "Hf_Al–Hf_Al(+1)", "Sommerfeld_factor_at_300_K": 1.0}}, "agreement_between_methods": {"the_level_lies": {"in the gap's upper half": "HSE06, DD-r²SCAN, HISS and r²SCAN"}, "the_lower_barrier_on_the_curves_is": {"the electron's": "HSE06, DD-r²SCAN, HISS and r²SCAN"}, "the_electron's_capture_is": {"inverted": "HSE06, DD-r²SCAN, HISS and r²SCAN"}, "the_hole's_capture_is": {"inverted": "HSE06, DD-r²SCAN, HISS and r²SCAN"}, "range_of_λ_among_the_hybrids_as_percent_of_its_mean": 8}, "atoms_in_HSE06": {"orbital_that_takes_the_carrier": "By Löwdin's projections at x = 0.5 and one k-point, which can make like atoms differ, it has 33% on Hf1 (mostly d) and 32% on Hf2 (mostly d), and 2% on the half of the atoms that is furthest from the defect.", "bonds_and_near_distances_that_change_most_Å_from_+1_to_0": ["Hf1–Hf2 3.05 → 2.89", "N9–Hf2 3.011 → 2.910", "N8–Hf1 3.006 → 2.905", "N4–Hf2 2.055 → 2.118", "N5–Hf1 2.055 → 2.118", "N3–Al1 1.850 → 1.794", "N7–Hf2 2.080 → 2.132"], "columns": "atom | place at x = 0, in Å from the defect's middle | move to x = 1, in Å | moments at x = 0 and 1, in μB | Bader charges likewise", "nearest_atoms": ["Hf1 | -0.76 -1.32 0.00 | 0.06 0.06 -0.08 | 0.28 0.56 | 2.17 1.96", "Hf2 | 0.76 1.32 0.00 | -0.03 -0.08 -0.08 | 0.28 0.56 | 2.17 1.96", "N1 | 2.46 0.41 -0.64 | 0.07 -0.01 0.02 | 0.03 0.05 | -2.31 -2.35", "N2 | 0.87 -2.34 -0.65 | 0.04 -0.06 0.03 | 0.03 0.05 | -2.31 -2.35", "N3 | -1.02 0.59 -0.72 | -0.12 0.07 0.00 | 0.05 0.10 | -2.14 -2.20", "N4 | 0.74 1.39 2.06 | 0.01 0.00 -0.02 | 0.02 0.03 | -2.30 -2.34", "N5 | -0.83 -1.34 2.05 | 0.01 -0.01 -0.02 | 0.02 0.04 | -2.30 -2.34", "N6 | -2.51 -2.28 -0.60 | 0.00 0.01 0.01 | 0.03 0.04 | -2.31 -2.34", "N7 | 0.72 3.31 -0.60 | -0.01 0.00 0.01 | 0.03 0.04 | -2.31 -2.34", "N8 | -0.82 -1.34 -3.01 | -0.01 -0.01 0.02 | 0.00 0.01 | -2.48 -2.49", "N9 | 0.74 1.38 -3.01 | 0.00 0.01 0.02 | 0.00 0.01 | -2.48 -2.49", "Al1 | -2.48 1.44 0.03 | -0.05 0.03 0.03 | 0.01 0.02 | 2.48 2.48"]}, "curves_in_HSE06": {"columns": "x | Q in u½Å | the cell's energy in eV above its own minimum, of Hf_Al–Hf_Al(+1) | of Hf_Al–Hf_Al(0). Brackets mark a point that the curve leaves out, as one charge's electrons are changing their state there or before it, and a dash one that wasn't obtained.", "points": ["-2.15 | -5.32 | 2.586 | –", "-1.56 | -3.87 | 1.394 | –", "-1.01 | -2.51 | 0.595 | (1.846)", "-0.48 | -1.20 | 0.137 | 1.170", "0.00 | 0.00 | 0.000 | 0.575", "0.25 | 0.62 | 0.037 | 0.335", "0.50 | 1.24 | 0.150 | 0.153", "0.75 | 1.86 | 0.339 | 0.039", "1.00 | 2.48 | 0.606 | 0.000", "1.47 | 3.65 | 1.331 | 0.151", "1.94 | 4.80 | 2.325 | 0.612", "2.41 | 5.96 | (3.606) | 1.410", "2.89 | 7.15 | – | 2.609"]}, "host_crystal": {"primitive_cell_Å": ["3.1071 0.0000 0.0000", "-1.5536 2.6908 0.0000", "0.0000 0.0000 4.9789"], "supercell_matrix": [[-4, 0, 0], [1, -2, 2], [2, 5, 0]], "nearest_image_Å": 12.4, "means_over_directions_in_r²SCAN": {"optical_permittivity": 4.24, "static_permittivity": 8.23, "mean_longitudinal_optical_phonon_meV": 113}, "masses_of_one_band_and_valley_in_HSE06": {"electron": {"density_of_states": 0.3, "harmonic_mean": 0.3}, "hole": {"density_of_states": 1.6, "harmonic_mean": 0.64}}}, "notes_on_the_results": {"notes_with_values_in_HSE06_unless_they_name_another_method": ["In the search for starts Hf_Al–Hf_Al(0) had another spin within 0.1 eV, so its spin is undecided."]}, "run_times": ["HSE06 relaxation and search for lower electronic states in our DFT code, 3 runs (160 atoms): 18 to 29 s each on one H100.", "HSE06 in our DFT code: both charges' relaxations, the points of both curves, and the searches for lower electronic states (160 atoms): 167 s on one H100.", "HSE06 relaxation of the perfect supercell, and band edges in the primitive cell, in our DFT code (160 atoms): 16 s on one H200.", "HSE06 electron–phonon couplings with the band edges in our DFT code (160 atoms): 102 s on one H100.", "DD-r²SCAN in our DFT code: both charges' relaxations, the points of both curves, and the searches for lower electronic states (160 atoms): 191 s on one H100.", "DD-r²SCAN relaxation of the perfect supercell, and band edges in the primitive cell, in our DFT code (160 atoms): 17 s on one H200.", "HISS in our DFT code: both charges' relaxations, the points of both curves, and the searches for lower electronic states (160 atoms): 193 s on one H100.", "HISS relaxation of the perfect supercell, and band edges in the primitive cell, in our DFT code (160 atoms): 34 s on one H200.", "r²SCAN in our DFT code: both charges' relaxations, the points of both curves, and the searches for lower electronic states (160 atoms): 579 s on 32 vCPUs (Intel Xeon 6975P-C).", "r²SCAN relaxation of the perfect supercell, and band edges in the primitive cell, in our DFT code (160 atoms): 12 s on one H200."]}